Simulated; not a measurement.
{"material": "amorphous SiO₂/largely crystalline HfO₂ with an oxide layer of 50% P and 50% Tc", "family": "dipole layers between amorphous silica and largely crystalline hafnia", "design": {"dopant": "P", "codopant": "Tc", "share": 50}, "added_cations_1e14_per_cm2": {"P": 3.63, "Tc": 3.63}, "method": "Learned potentials made this structure. NEP89 quenched the two films, and PET-MAD relaxed them, and then, with every mass set to 25 u, melted the middle of the stack at 5000 K, held it at 3200 K for 4.5 ps, cooled it to 1400 K in 9 ps and then to 100 K, and relaxed it. r²SCAN at 500 eV (PAW, Γ point, dipole correction) then relaxed it for up to 12 steps, towards 0.12 eV/Å. Atoms tagged 0 stayed where the potentials put them, and those tagged 2 moved as one body. The undoped stacks' and crystalline oxides' values were calculated beforehand in the DFT code, with the same PAW files. A threshold shift is the vacuum step of a blank, which is the same stack with a layer of HfO₂, less this stack's. In trials with P alone, no chain of bonds joined the silica to the hafnia in 3 of 16 cells. The shift of such a cell is that of two separate faces with the oxide between them, and not of a bonded gate stack. In trials with Tc alone, no chain of bonds joined the silica to the hafnia in 8 of 11 cells. The shift of such a cell is that of two separate faces with the oxide between them, and not of a bonded gate stack.", "check_against_measurements": "This method missed its check: for six elements, differences between mean shifts were 0.32 V off, where 0.25 was allowed and predicting no change gives 0.44. That supports a large change's direction, and not its size. The other quantities are unchecked. No measured shift was compared for P. No measured shift was compared for Tc.", "limits": "There is no silicon channel, gate metal or fixed charge, and the layer was put at the interface by hand. The potentials have no explicit long-range electrostatics. PET-MAD's energies favour large dipoles more than r²SCAN's do, so it probably exaggerates differences between layers. The slab's free faces can set its gap. The melt's height is fixed by an assumed volume for each oxide, which the added thickness mostly repeats.", "note": "This is one small glass. Its step scatters from glass to glass by 0.6 to 1.2 V, depending on the layer, so only the mean of many is a prediction. A state's shares are as the DFT code divides it among the atoms, and another division would give other shares.", "zero_of_the_shifts": "The blank only adds HfO₂ to HfO₂, which should shift nothing, yet its vacuum step lies 0.26 ± 0.05 V from that of the stack with no layer, for an unknown cause. So the zero of these shifts is unsure by about that much, and those from the blank were mostly more negative than the measured ones.", "left_out_of_the_mean_because": "the gap was under 0.2 eV", "r2SCAN": {"vacuum_step_hafnia_less_silica_eV": 1.047, "slab_gap_eV": 0.037, "highest_filled_state_shares": {"Si": 0.0, "O": 0.96, "Hf": 0.04, "P": 0.0, "Tc": 0.0}, "lowest_empty_state_shares": {"Si": 0.0, "O": 0.5, "Hf": 0.02, "P": 0.01, "Tc": 0.48}, "threshold_shift_V": -2.831, "largest_force_left_eV_per_angstrom": 0.113, "dopants": {"P": {"effective_coordination_number": 3.95, "oxygen_bond_angstrom": 1.542, "share_of_its_oxygens_on_Si": 0.06, "share_of_its_oxygens_on_Hf": 0.75}, "Tc": {"effective_coordination_number": 4.04, "oxygen_bond_angstrom": 1.744, "share_of_its_oxygens_on_Si": 0.06, "share_of_its_oxygens_on_Hf": 0.5}}, "Si_O_Si_bridges": 47, "oxygens_on_one_Si": 2, "O_O_bonds": 0}, "structure_from_the_learned_potentials": {"cell_angstrom": [10.5, 10.5, 31.0], "elements": "Si Si Si O O Si O Si O O O O O Si O Si O Si O O O Si O O Si O O O O O Si Si Si O Si Si O Si O O O O Si O Si O O O O O Si Si O O O Si Si O O O Si O O Si O O O O O O O O O O Hf O Hf Hf Hf O O Hf O O O O O O Hf Hf O Hf Hf O O Hf Hf O O Hf Hf Hf O O O Hf O Hf O Hf Hf O O O O O Hf O O Hf O O O O O O O O O O Hf O O O O O Hf O O Hf O O O Hf O P P O O O O O O O O O P O O O O Tc O Tc O O O Tc Tc O O O O O P O", "tags": "01111111100001010101110111110010001100111110011111000000000100001001011121112222112112211221212212122121211122121112112211112121121122212122222111111111111111111111111111111111", "positions_angstrom": [[6.223, 4.49, 6.387], [6.247, 4.366, 9.467], [8.464, 2.511, 10.282], [4.2, 3.035, 12.138], [7.576, 7.999, 10.764], [1.38, 5.639, 10.442], [1.011, 5.01, 9.021], [10.221, 7.173, 12.167], [0.044, 5.808, 11.376], [4.187, 0.811, 5.737], [7.568, 8.087, 5.838], [6.368, 3.982, 7.915], [7.666, 4.291, 5.639], [4.77, 7.315, 12.15], [9.73, 7.758, 7.319], [4.626, 1.504, 11.859], [4.166, 2.169, 7.931], [7.414, 0.559, 11.957], [9.373, 4.705, 7.574], [6.962, 10.474, 10.527], [3.68, 0.508, 12.705], [2.796, 9.683, 12.585], [4.89, 8.663, 6.192], [0.844, 7.213, 13.384], [7.57, 8.212, 12.373], [7.066, 3.316, 10.39], [5.039, 7.555, 10.549], [7.855, 9.761, 12.821], [3.679, 10.112, 8.03], [10.27, 10.38, 7.047], [7.51, 0.184, 9.03], [9.988, 9.17, 8.061], [6.169, 7.696, 6.647], [6.127, 0.39, 8.212], [6.471, 7.336, 9.786], [3.973, 4.47, 11.442], [9.416, 6.224, 5.29], [9.2, 7.764, 5.785], [9.736, 3.438, 9.976], [2.394, 4.666, 11.211], [3.607, 8.285, 12.727], [10.454, 8.397, 11.123], [1.319, 8.591, 10.217], [8.571, 9.499, 8.738], [10.389, 3.931, 8.586], [6.919, 5.797, 9.723], [8.376, 1.548, 8.98], [9.186, 2.88, 18.677], [2.028, 7.125, 10.217], [8.8, 7.288, 12.893], [9.216, 4.729, 5.943], [3.746, 9.859, 6.41], [6.428, 7.874, 8.271], [5.076, 3.48, 5.782], [2.205, 9.547, 5.87], [0.645, 10.102, 5.714], [0.906, 2.618, 6.044], [0.977, 9.071, 8.681], [0.717, 1.18, 5.242], [4.724, 4.441, 10.004], [3.995, 2.358, 6.311], [5.842, 6.102, 6.349], [2.51, 2.918, 5.918], [4.596, 0.791, 8.693], [4.481, 1.083, 10.282], [0.59, 2.769, 7.664], [10.373, 3.712, 5.368], [2.157, 9.672, 11.083], [10.183, 8.895, 5.019], [6.137, 7.724, 12.931], [6.102, 1.306, 12.509], [4.454, 5.736, 12.355], [9.713, 4.588, 24.159], [1.711, 9.798, 13.811], [0.631, 3.426, 19.349], [0.947, 9.385, 19.196], [0.964, 0.453, 24.452], [6.212, 8.361, 25.549], [2.708, 3.115, 25.551], [6.212, 9.835, 24.16], [4.625, 5.835, 22.246], [8.7, 9.399, 16.571], [6.212, 1.863, 23.966], [5.25, 8.513, 21.257], [0.374, 8.209, 21.148], [4.46, 1.818, 25.924], [0.962, 1.823, 25.924], [3.248, 8.813, 19.125], [6.239, 1.592, 21.716], [9.712, 3.117, 25.552], [2.714, 9.838, 24.166], [7.612, 6.824, 19.107], [6.209, 3.113, 25.551], [1.263, 1.464, 15.045], [0.962, 7.071, 25.925], [9.715, 8.366, 25.553], [1.204, 3.153, 16.338], [2.713, 1.865, 23.966], [5.059, 1.513, 15.356], [4.462, 0.451, 24.451], [4.46, 5.7, 24.445], [4.12, 4.783, 20.602], [6.215, 7.111, 23.962], [3.022, 0.844, 20.013], [7.958, 1.818, 25.922], [2.332, 0.11, 18.356], [8.987, 8.48, 18.297], [6.295, 7.035, 21.858], [7.963, 7.068, 25.918], [0.962, 5.704, 24.449], [5.252, 9.451, 19.547], [0.958, 4.265, 25.978], [0.982, 1.22, 22.195], [7.763, 7.904, 15.552], [1.332, 1.921, 18.039], [4.461, 4.259, 25.972], [9.465, 9.272, 20.121], [2.482, 6.54, 20.37], [9.718, 1.867, 23.968], [2.713, 8.364, 25.551], [9.586, 0.67, 20.301], [7.93, 0.48, 22.386], [0.947, 4.772, 14.934], [7.031, 5.504, 14.461], [7.96, 4.261, 25.974], [7.581, 5.91, 17.298], [9.715, 9.838, 24.164], [0.889, 4.497, 17.813], [10.369, 7.102, 16.088], [6.211, 4.585, 24.159], [9.364, 1.86, 21.874], [4.046, 4.817, 18.537], [4.464, 7.066, 25.918], [2.711, 7.115, 23.964], [9.723, 7.117, 23.965], [9.642, 2.818, 16.23], [7.961, 5.7, 24.447], [4.716, 3.076, 21.313], [2.709, 4.587, 24.163], [7.962, 0.45, 24.451], [4.464, 9.508, 25.976], [7.961, 9.51, 25.977], [0.964, 9.513, 25.981], [2.854, 1.832, 21.725], [3.174, 3.655, 16.436], [4.421, 4.051, 17.268], [8.833, 2.194, 17.37], [2.541, 6.936, 15.635], [2.295, 3.62, 20.581], [4.42, 0.707, 22.374], [6.326, 8.247, 18.486], [8.264, 5.635, 22.221], [7.905, 8.082, 20.777], [9.975, 3.808, 21.125], [6.87, 10.35, 16.522], [2.807, 8.874, 21.757], [1.175, 10.447, 15.153], [6.15, 5.899, 20.153], [5.207, 7.181, 15.771], [6.253, 0.567, 19.982], [7.309, 2.318, 17.038], [1.047, 6.504, 15.052], [4.507, 0.134, 17.693], [6.71, 6.44, 15.807], [9.14, 0.682, 17.448], [7.678, 2.882, 21.592], [2.013, 9.987, 16.336], [2.032, 8.195, 20.474], [5.712, 1.2, 16.837], [0.377, 5.784, 22.151], [5.448, 4.69, 16.399], [4.944, 2.653, 17.831], [10.24, 9.889, 15.281], [8.604, 1.64, 11.66], [9.61, 5.355, 21.45], [9.37, 5.897, 20.008]]}, "structure_after_r2SCAN": {"cell_angstrom": [10.5, 10.5, 31.0], "elements": "Si Si Si O O Si O Si O O O O O Si O Si O Si O O O Si O O Si O O O O O Si Si Si O Si Si O Si O O O O Si O Si O O O O O Si Si O O O Si Si O O O Si O O Si O O O O O O O O O O Hf O Hf Hf Hf O O Hf O O O O O O Hf Hf O Hf Hf O O Hf Hf O O Hf Hf Hf O O O Hf O Hf O Hf Hf O O O O O Hf O O Hf O O O O O O O O O O Hf O O O O O Hf O O Hf O O O Hf O P P O O O O O O O O O P O O O O Tc O Tc O O O Tc Tc O O O O O P O", "tags": "01111111100001010101110111110010001100111110011111000000000100001001011121112222112112211221212212122121211122121112112211112121121122212122222111111111111111111111111111111111", "positions_angstrom": [[6.223, 4.49, 6.387], [6.284, 4.361, 9.469], [8.483, 2.494, 10.281], [4.211, 3.004, 12.126], [7.673, 7.97, 10.735], [1.438, 5.619, 10.38], [1.058, 4.969, 8.973], [10.338, 7.134, 12.149], [0.077, 5.812, 11.262], [4.187, 0.811, 5.737], [7.568, 8.087, 5.838], [6.368, 3.982, 7.915], [7.666, 4.291, 5.639], [4.877, 7.253, 12.145], [9.73, 7.758, 7.319], [4.647, 1.475, 11.864], [4.166, 2.169, 7.931], [7.444, 0.53, 11.951], [9.373, 4.705, 7.574], [6.981, 10.446, 10.521], [3.703, 0.468, 12.697], [2.887, 9.607, 12.503], [4.89, 8.663, 6.192], [0.976, 6.974, 13.346], [7.671, 8.174, 12.348], [7.084, 3.294, 10.38], [5.127, 7.5, 10.546], [7.9, 9.729, 12.799], [3.679, 10.112, 8.03], [10.27, 10.38, 7.047], [7.511, 0.184, 9.026], [9.988, 9.17, 8.061], [6.169, 7.696, 6.647], [6.127, 0.39, 8.212], [6.55, 7.311, 9.774], [4.012, 4.446, 11.442], [9.416, 6.224, 5.29], [9.2, 7.764, 5.785], [9.745, 3.434, 9.973], [2.437, 4.667, 11.188], [3.732, 8.242, 12.697], [10.615, 8.4, 11.173], [1.413, 8.564, 10.176], [8.571, 9.499, 8.738], [10.389, 3.931, 8.586], [7.001, 5.775, 9.688], [8.384, 1.542, 8.972], [9.472, 2.362, 18.678], [2.094, 7.088, 10.111], [8.921, 7.282, 12.865], [9.216, 4.729, 5.943], [3.746, 9.859, 6.41], [6.428, 7.874, 8.271], [5.076, 3.48, 5.782], [2.205, 9.547, 5.87], [0.645, 10.102, 5.714], [0.906, 2.618, 6.044], [0.977, 9.071, 8.681], [0.717, 1.18, 5.242], [4.766, 4.442, 10.006], [3.995, 2.358, 6.311], [5.842, 6.102, 6.349], [2.51, 2.918, 5.918], [4.596, 0.791, 8.693], [4.503, 1.077, 10.278], [0.59, 2.769, 7.664], [10.373, 3.712, 5.368], [2.351, 9.609, 10.961], [10.183, 8.895, 5.019], [6.258, 7.639, 12.906], [6.129, 1.274, 12.49], [4.516, 5.689, 12.362], [9.778, 4.212, 23.867], [1.698, 9.58, 13.605], [0.787, 3.27, 19.178], [1.167, 8.92, 18.997], [1.028, 0.077, 24.16], [6.277, 7.986, 25.256], [2.773, 2.739, 25.259], [6.277, 9.46, 23.867], [4.747, 5.489, 21.92], [8.799, 8.962, 16.486], [6.277, 1.487, 23.674], [5.574, 8.161, 20.911], [0.707, 7.763, 21.052], [4.525, 1.443, 25.632], [1.027, 1.448, 25.632], [3.495, 8.469, 18.882], [6.321, 1.2, 21.375], [9.777, 2.741, 25.259], [2.778, 9.462, 23.873], [7.829, 6.295, 18.85], [6.274, 2.738, 25.258], [1.17, 1.158, 14.856], [1.027, 6.696, 25.632], [9.78, 7.99, 25.261], [1.306, 2.81, 16.192], [2.778, 1.49, 23.673], [5.464, 1.253, 15.325], [4.527, 0.076, 24.158], [4.525, 5.324, 24.152], [4.306, 4.431, 20.286], [6.28, 6.736, 23.67], [3.031, 0.541, 19.794], [8.023, 1.443, 25.63], [2.462, -0.242, 18.174], [9.258, 7.935, 18.077], [6.446, 6.605, 21.589], [8.028, 6.693, 25.626], [1.026, 5.329, 24.156], [5.493, 8.986, 19.167], [1.023, 3.89, 25.685], [1.063, 0.876, 21.864], [7.823, 7.53, 15.395], [1.515, 1.68, 17.849], [4.526, 3.884, 25.68], [9.749, 8.654, 19.941], [2.725, 6.138, 20.046], [9.783, 1.492, 23.675], [2.778, 7.988, 25.259], [9.604, 0.008, 20.112], [7.94, 0.103, 22.104], [1.001, 4.414, 14.666], [7.137, 5.197, 14.169], [8.025, 3.885, 25.681], [7.744, 5.403, 16.993], [9.78, 9.462, 23.872], [0.981, 4.243, 17.536], [10.374, 6.656, 15.925], [6.276, 4.21, 23.867], [9.445, 1.383, 21.554], [4.155, 4.58, 18.185], [4.528, 6.691, 25.625], [2.776, 6.739, 23.672], [9.788, 6.742, 23.673], [9.716, 2.468, 16.198], [8.026, 5.324, 24.154], [4.844, 2.726, 21.032], [2.774, 4.212, 23.87], [8.027, 0.074, 24.159], [4.529, 9.133, 25.684], [8.026, 9.134, 25.684], [1.029, 9.138, 25.689], [2.948, 1.538, 21.508], [3.297, 3.313, 16.14], [4.528, 3.72, 16.986], [9.03, 1.755, 17.356], [2.574, 6.501, 15.647], [2.45, 3.331, 20.322], [4.489, 0.35, 22.062], [6.621, 7.758, 18.148], [8.371, 5.2, 21.91], [8.142, 7.507, 20.499], [10.154, 3.354, 21.032], [7.011, 9.978, 16.559], [3.172, 8.409, 21.52], [1.143, 10.146, 14.978], [6.315, 5.45, 19.851], [5.287, 6.725, 15.577], [6.274, 0.247, 19.524], [7.484, 1.925, 17.201], [1.12, 6.116, 14.949], [4.554, -0.214, 17.464], [6.814, 6.03, 15.584], [9.343, 0.247, 17.309], [7.789, 2.432, 21.121], [2.017, 9.693, 16.133], [2.31, 7.797, 20.263], [5.898, 0.865, 16.871], [0.498, 5.412, 21.906], [5.617, 4.249, 16.102], [5.012, 2.36, 17.664], [10.252, 9.484, 15.088], [8.63, 1.61, 11.642], [9.755, 4.883, 21.247], [9.624, 5.304, 19.727]]}, "run_times": ["melt and quench of 2 cells with the learned potential PET-MAD, 64 runs (176 atoms): 3,109 to 8,227 s each on 4 vCPUs (AMD EPYC, Intel Xeon).", "r²SCAN relaxation, 126 runs (176 atoms): 161 to 2,006 s each on 16 vCPUs (AMD EPYC, Intel Xeon).", "HSE06 single point, 3 runs (176 atoms): 823 to 1,023 s each on 16 vCPUs (AMD EPYC)."]}